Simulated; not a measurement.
{"formula": "Ta2Nb5W5", "space_group": "C2/m", "property": "relaxed structure and formation energy", "method": {"name": "r²SCAN", "program": "dft", "known_error": "On alloys and other crystals with few anions or none in our tests, it missed measured formation enthalpies by 0.05 eV per atom and volumes by 1.5% on average. Its competing phases and elements may have used any of our builds. Put on one zero, their energies agreed within 0.13 meV per atom in nine of ten, but about one magnetic run in fifty ended in another state."}, "notes": ["A learned potential took the relaxation's first steps, and DFT finished it. No distortion of lower symmetry was looked for, except any that an order of spins or orbitals brings, so the crystal may be unstable against one.", "The values with spin–orbit coupling rest on a further run, with no atom moved. All the others leave it out.", "The hull is built from a list of measured and predicted phases of these elements, in the same method. Most of those were relaxed by a learned potential and then loosely by DFT, which in a few left the potential's cell as it was.", "In our tests the cohesive energies of 22 transition metals missed by 0.4 eV per atom on average, and a compound carries its elements' errors in proportion.", "The states at the Fermi level are averaged over about 0.1 eV.", "A label such as Nb1 counts that element's sites, in the structure's order.", "The formation energy is relative to bcc Ta, bcc Nb and bcc W.", "Our list of phases has no other structure of this formula, so none was compared."], "values": {"formation_energy_eV_per_atom": -0.036, "energy_above_hull_meV_per_atom": 33, "cohesive_energy_eV_per_atom": 7.36, "band_gap_eV": 0.0, "states_at_fermi_level_per_eV_per_atom": 0.81, "unenhanced_sommerfeld_coefficient_mJ_per_K2_per_mol_of_atoms": 1.92, "density_g_per_cm3": 14.2, "volume_Å3_per_atom": 17.01, "magnetic_order": "none", "formation_energy_with_spin_orbit_eV_per_atom": -0.028, "band_gap_with_spin_orbit_eV": 0.0, "states_at_fermi_level_with_spin_orbit_per_eV_per_atom": 0.81, "dimensions_of_bonding": 3, "is_polar": false, "nearest_neighbours_Å": {"W–W": 2.74, "Nb–W": 2.76, "Ta–W": 2.77, "Ta–Nb": 2.81}, "neighbours": {"Ta": "5 W (2 at 2.77 and 3 at 3.21 to 3.32 Å), 7 Nb (6 at 2.81 to 2.86 and 1 at 3.22 Å) and 2 Ta at 3.22 Å", "Nb1": "4 Ta at 2.81 Å, 6 W (4 at 2.82 and 2 at 3.22 Å) and 4 Nb (2 at 3.22 and 2 at 3.26 Å)", "Nb2": "7 W (6 at 2.76 to 2.84 and 1 at 3.18 Å), 2 Ta at 2.85 Å and 5 Nb (1 at 3.19, 2 at 3.22 and 2 at 3.26 Å)", "Nb3": "5 W (2 at 2.76, 2 at 2.83 and 1 at 3.36 Å), 6 Nb at 2.86 to 3.26 Å and 3 Ta (2 at 2.86 and 1 at 3.22 Å)", "W1": "8 Nb (4 at 2.76 and 4 at 2.82 Å), 4 W (2 at 3.22 and 2 at 3.27 Å) and 2 Ta at 3.29 Å", "W2": "6 W (2 at 2.75 and 4 at 3.20 to 3.27 Å), 6 Nb (4 at 2.76 to 2.83 and 2 at 3.22 to 3.36 Å) and 2 Ta at 2.77 Å", "W3": "7 W (4 at 2.74 to 2.75 and 3 at 3.20 to 3.22 Å), 5 Nb (2 at 2.82, 2 at 2.84 and 1 at 3.18 Å) and 2 Ta at 3.21 and 3.32 Å"}, "lowest_mixture_of_other_formulas": [{"formula": "TaW2", "space_group": "I4/mmm", "share_of_atoms": 0.5, "formation_energy_eV_per_atom": -0.119, "structure_is_from": "OQMD"}, {"formula": "Nb", "share_of_atoms": 0.333}, {"formula": "NbW", "space_group": "Fd-3m", "share_of_atoms": 0.167, "formation_energy_eV_per_atom": -0.058, "structure_is_from": "OQMD"}], "energy_above_that_mixture_meV_per_atom": 33}, "structure": {"cell": {"a": 13.693, "b": 3.223, "c": 10.326, "beta": 116.35}, "sites": [["Ta", "4i", 0.4132, 0, 0.7508], ["Nb", "2a", 0, 0, 0], ["Nb", "4i", 0.085, 0, 0.7506], ["Nb", "4i", 0.1652, 0, 0.5042], ["W", "2d", 0, 0.5, 0.5], ["W", "4i", 0.2492, 0, 0.2441], ["W", "4i", 0.3297, 0, 0.9966]], "relaxed_in": "r²SCAN", "before_relaxation": {"source": "a calculated one from the Alexandria database", "space_group": "C2/m", "cell": {"a": 13.729, "b": 3.24, "c": 10.364, "beta": 116.19}, "sites": [["Ta", "4i", 0.4137, 0, 0.7507], ["Nb", "2a", 0, 0, 0], ["Nb", "4i", 0.0852, 0, 0.751], ["Nb", "4i", 0.1653, 0, 0.5036], ["W", "2d", 0, 0.5, 0.5], ["W", "4i", 0.2492, 0, 0.2447], ["W", "4i", 0.33, 0, 0.997]]}}, "notes_on_the_results": {"notes": ["The relaxed crystal is itself among the listed phases, one from Alexandria.", "No lower state came from starting with parallel or opposed spins."]}, "run_times": {"relaxation_and_ground_state": ["The learned potential PET-MAD, first guess at the structure, which DFT may not use (12 atoms): 10 s on 4 vCPUs (Intel Xeon).", "r²SCAN single point, 14 runs: from 12 s (12 atoms, 54 k-points, spin-polarised) to 2.1 min (24 atoms, 120 k-points, spin-polarised, light settings) on 4 vCPUs, summing to 11 min.", "r²SCAN relaxation (12 atoms, 225 k-points, 6 steps): 44 s on 4 vCPUs (Intel Xeon 6975P-C).", "r²SCAN single point with band energies (12 atoms, 240 k-points, bands at 314 k-points): 56 s on 4 vCPUs (Intel Xeon 6975P-C).", "r²SCAN single point with density of states (12 atoms, 108 k-points, 864-point k-mesh for the density of states): 27 s on 4 vCPUs (Intel Xeon 6975P-C).", "r²SCAN+SOC single point with density of states (12 atoms, 108 k-points, 864-point k-mesh for the density of states): 86 s on 16 vCPUs (Intel Xeon Platinum 8488C).", "Together these used 76 vCPU-minutes."]}}